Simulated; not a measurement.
{"formula": "Na3Cr3TiSe8", "space_group": "R-3m", "property": "electric field gradients and quadrupole couplings", "method": {"name": "r²SCAN", "program": "dft", "known_error": "In our tests on 74 crystals, none a known magnet or with a U, 83 quadrupole couplings lay typically 10% from the measured ones, but small ones can be far off, and in four salts with nearly degenerate d orbitals Fe's Mössbauer splittings were mostly 1.6 to 3 times too large."}, "notes": ["The gradients are for atoms at rest. Vzz is the tensor's principal value of largest size. A coupling is the size of eQVzz/h, for the isotope's tabulated quadrupole moment Q (Stone, IAEA, INDC(NDS)-0833, 2021). A site's number counts its element's sites in the structure's order.", "The gradients are those of the magnetic state, whose order, uneven filling of the orbitals or slight distortion can give a site a gradient or an asymmetry that the structure's symmetry forbids. Where it makes a site's atoms differ, the largest is given. An NQR line leaves out the hyperfine field of that order, which would split it.", "The remaining notes are on the crystal's structure and ground state.", "r²SCAN can choose the wrong magnetic order, or give one to a crystal that really has none."], "caution": "The crystal's structure or ground state is in some doubt; see the notes after the results.", "values": {"sites": {"Na": {"Vzz_1e21_V_per_m2": -0.33, "asymmetry": 0.66, "Vzz_axis": "along c", "isotope": "23Na", "quadrupole_coupling_size_MHz": 0.836, "highest_NQR_line_MHz": 0.447}, "Cr": {"Vzz_1e21_V_per_m2": -0.83, "asymmetry": 0.26, "isotope": "53Cr", "quadrupole_coupling_size_MHz": 3.02, "highest_NQR_line_MHz": 1.53}, "Ti": {"Vzz_1e21_V_per_m2": 0.142, "asymmetry": 0.0, "isotope": "49Ti", "quadrupole_coupling_size_MHz": 0.847, "highest_NQR_line_MHz": 0.181}, "Se1": {"Vzz_1e21_V_per_m2": -1.86, "asymmetry": 0.0}, "Se2": {"Vzz_1e21_V_per_m2": -6.43, "asymmetry": 0.25}}}, "structure": {"cell": {"a": 7.405, "c": 20.745}, "sites": [["Na", "9d", 0.5, 0, 0.5], ["Cr", "9e", 0.5, 0, 0], ["Ti", "3a", 0, 0, 0], ["Se", "6c", 0, 0, 0.2664], ["Se", "18h", 0.165, 0.835, 0.5982]], "relaxed_in": "r²SCAN", "starting_structure": "a calculated one from the Alexandria database"}, "ground_state": {"method": "r²SCAN", "program": "dft", "energy_above_hull_meV_per_atom": 10, "magnetic_order": "ferromagnetic", "kind_of_order_is_decided_in_this_method": false}, "notes_on_the_results": {"notes": ["The remaining notes are on the crystal's structure and ground state.", "The magnetic order is undecided, since the lowest states are too close to rank with confidence.", "Without a U, the gap in r²SCAN of a compound with moments on an open d shell can be several times too narrow."]}, "run_times": {"this_property": ["r²SCAN single point with electric field gradients (15 atoms, 128 k-points, spin-polarised): 33 s on 16 vCPUs (Intel Xeon)."]}}